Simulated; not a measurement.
{"formula": "Na2Cu(SO4)2·2H2O", "space_group": "P2_1/c", "property": "a calculation that gave no result", "of": {"calculation": "magnetocrystalline anisotropy", "settings": {"functional": "r2SCAN", "self-consistent": false}}, "method": {"name": "magnetocrystalline anisotropy, for the crystal as relaxed in r²SCAN+U (U = 3 eV on Cu)", "program": "dft"}, "notes": ["The remaining notes are on the crystal's structure and ground state.", "In our tests on ten oxides and oxychlorides of divalent Cu, the gap in r²SCAN with a U missed measured ones by 0.4 eV on average, and was from 1.0 too narrow to 0.4 too wide.", "r²SCAN+U can choose the wrong magnetic order, or give one to a crystal that really has none."], "caution": "The crystal's structure or ground state is in some doubt; see the notes after the results.", "structure": {"cell": {"a": 5.76, "b": 12.604, "c": 5.529, "beta": 108.72}, "sites": [["Na", "4e", 0.4286, 0.1238, 0.7886], ["Cu", "2a", 0, 0, 0], ["H", "4e", 0.0697, 0.2006, 0.0165], ["H", "4e", 0.2942, 0.1453, 0.2162], ["S", "4e", 0.2394, 0.6182, 0.0452], ["O", "4e", 0.0023, 0.6724, 0.9861], ["O", "4e", 0.17, 0.1352, 0.0473], ["O", "4e", 0.2352, 0.5419, 0.8337], ["O", "4e", 0.295, 0.5579, 0.2863], ["O", "4e", 0.4409, 0.6939, 0.0605]], "relaxed_in": "r²SCAN+U (U = 3 eV on Cu)", "starting_structure": "a measured one from the Crystallography Open Database"}, "ground_state": {"method": "r²SCAN+U", "program": "dft", "energy_above_hull_meV_per_atom": 0, "magnetic_order": "ferromagnetic", "kind_of_order_is_decided_in_this_method": false}, "notes_on_the_results": {"notes": ["The anisotropy is not settled, since second variation couldn't be solved, and self-consistent runs alone aren't made for an order of so low a symmetry. The finest k-mesh has 24 points, with a smearing of 0.05 eV.", "The remaining notes are on the crystal's structure and ground state.", "The magnetic order is undecided, since the lowest states are too close to rank with confidence."]}, "run_times": {"this_calculation": ["r²SCAN single point with force-theorem magnetic anisotropy, stopped by an error (38 atoms, 24 k-points, spin-polarised): 51 s on 16 vCPUs (AMD EPYC).", "r²SCAN single point (38 atoms, 24 k-points, spin-polarised): 30 s on 16 vCPUs (AMD EPYC).", "pymatgen, Ewald sums of magnetic dipoles: 1 s on 4 vCPUs (Intel Xeon).", "Together these used 22 vCPU-minutes."]}}